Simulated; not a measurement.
{"formula": "C5H9NO2", "space_group": "P2_12_12_1", "property": "band gap under pressure", "method": {"name": "r²SCAN+rVV10, from cells of slightly less and more volume with the shape and atoms relaxed, at 0 K", "program": "dft", "known_error": "In our tests of r²SCAN on nine mostly stiff crystals without moments, the gap's dE/d ln V was on average 1.0 eV from the measured one and its dE/dP 7 meV per GPa, though a soft crystal's error per GPa can be many times that."}, "notes": ["Its molecules, chains or layers are only weakly bound to one another, so the modulus, and any slope per GPa, is rough.", "The remaining notes are on the crystal's structure and ground state.", "In a crystal of molecules, the gap in r²SCAN+rVV10 was typically 35 to 45% narrower than by G₀W₀ in our tests."], "caution": "Some of these results are doubtful; see the notes after them.", "values": {"gap_slope_with_pressure_meV_per_GPa": 13.5, "gap_slope_with_log_volume_eV": -0.26, "least_direct_gap_slope_with_log_volume_eV": -0.77, "hydrostatic_bulk_modulus_GPa": 19.2}, "structure": {"cell": {"a": 5.252, "b": 8.796, "c": 11.253}, "sites": [["C", "4a", 0.1225, 0.014, 0.2799], ["C", "4a", 0.1449, 0.5582, 0.983], ["C", "4a", 0.1584, 0.5473, 0.1943], ["C", "4a", 0.2055, 0.5849, 0.5146], ["C", "4a", 0.1857, 0.6591, 0.0915], ["H", "4a", -0.0063, 0.0756, 1.0123], ["H", "4a", 0.0564, 0.0313, 0.5294], ["H", "4a", 0.0524, 0.7531, 0.0997], ["H", "4a", 0.0196, 0.5976, 0.6784], ["H", "4a", 0.1213, 0.2948, 0.5931], ["H", "4a", 0.2012, 0.3093, 0.1779], ["H", "4a", 0.2171, 0.3105, 0.9778], ["H", "4a", 0.2437, 0.4116, 0.7731], ["H", "4a", 0.2121, 0.6105, 0.901], ["O", "4a", 0.2072, 0.8867, 0.313], ["O", "4a", 0.2511, 0.8824, 0.7315], ["N", "4a", 0.2105, 0.592, 0.6486]], "relaxed_in": "r²SCAN+rVV10", "starting_structure": "a measured one from the Crystallography Open Database"}, "ground_state": {"method": "r²SCAN+rVV10", "program": "dft", "energy_above_hull_meV_per_atom": 113, "band_gap_eV": 5.48, "magnetic_order": "none"}, "notes_on_the_results": {"notes": ["With 2% less and more volume (steps of 0.02 in ln V), and the shape and atoms relaxed, the pressure changes by +0.42 and −0.35 GPa, which is a bulk modulus of 19.2 GPa. Each 1% of volume changes a by 0.15%, b by 0.40% and c by 0.45%.", "The r²SCAN+rVV10 gap changes by +6 meV when squeezed and by −5 meV when stretched, so dE/d ln V is −0.26 eV and dE/dP is 13.5 meV per GPa.", "The least direct gap changes by +13 meV when squeezed and by −18 meV when stretched, so its dE/d ln V is −0.77 eV and its dE/dP is 39.9 meV per GPa.", "A slope of under 1 eV in the volume is within the method's error, so even its sign is unsure."]}, "run_times": {"this_property": ["r²SCAN+rVV10 relaxation in a fixed cell, 8 runs (68 atoms, 90 k-points): from 25 s (1 step) to 3.0 min (9 steps) on 16 vCPUs (Intel Xeon), summing to 11 min.", "r²SCAN+rVV10 single point with band energies, 3 runs (68 atoms, 24 k-points): from 17 s to 27 s (both of those: bands at 27 k-points) on 16 vCPUs (Intel Xeon), summing to 63 s.", "Together these used 3.1 vCPU-hours."]}}